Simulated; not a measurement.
{"formula": "MgV2O4", "space_group": "P1", "property": "surface energy and band edges", "of": {"face": "(1 0 -4)", "terminations": ["MgV5O10 (out of MgV5O12), with Mg5V7O12 at 1.47 Å beneath it as cut", "2 O (out of MgV5O12), with Mg5V7O12 at 1.35 Å beneath it as cut"]}, "method": {"name": "r²SCAN+U (U = 1 eV on V) on a slab", "program": "dft"}, "notes": ["The cut shares one plane's atoms unevenly between the two sides, and a face that ends in a whole plane can have very different values.", "The cut breaks 13.3 V–O (1.94 to 2.11 Å) and 6.6 Mg–O (1.94 to 2.06 Å) bonds per nm², for the two new faces together.", "The slab's two sides differ, so its energy and stress are their means, and any pair of numbers is in the order of the terminations.", "In the slab, the orbitals that have a U started from the crystal's own filling. The free atoms were slightly shaken. The outer ions' other fillings weren't searched, and one may lie lower.", "The slab is bare and stoichiometric. A learned potential (PET-OMat) chose its cut and starting positions, from which r²SCAN+U relaxed it, with its middle held.", "The remaining notes are on the crystal's structure and ground state.", "In our tests on oxides, the gap in r²SCAN with a U missed measured ones by 0.5 eV on average, and was about as often too wide as too narrow.", "r²SCAN+U can choose the wrong magnetic order, or give one to a crystal that really has none.", "With a U, an order of the d orbitals can distort a crystal far more than it really does."], "caution": "Some of these results are doubtful; see the notes after them.", "values": {"mean_surface_energy_J_per_m2": null, "ionisation_energy_eV": null, "electron_affinity_eV": null}, "structure": {"cell": {"a": 5.944, "b": 5.946, "c": 14.63, "alpha": 89.55, "beta": 89.56, "gamma": 60.28}, "sites": [["Mg", "1a", 0, 0, 0], ["Mg", "1a", 0.0012, 0.0063, 0.6271], ["Mg", "1a", 0.0022, 0.9996, 0.25], ["Mg", "1a", 0.3377, 0.3341, 0.3323], ["Mg", "1a", 0.6683, 0.6708, 0.6695], ["Mg", "1a", 0.6695, 0.6677, 0.9153], ["V", "1a", 0.1686, 0.1679, 0.7919], ["V", "1a", 0.1692, 0.6736, 0.7913], ["V", "1a", 0.3336, 0.3329, 0.9579], ["V", "1a", 0.3336, 0.3379, 0.5822], ["V", "1a", 0.3383, 0.8349, 0.4579], ["V", "1a", 0.4968, 0.0023, 0.1238], ["V", "1a", 0.4992, 0.5025, 0.1247], ["V", "1a", 0.6725, 0.6644, 0.2899], ["V", "1a", 0.6733, 0.1699, 0.7909], ["V", "1a", 0.8347, 0.8354, 0.4577], ["V", "1a", 0.8355, 0.3389, 0.4571], ["V", "1a", 0.9993, 0.5006, 0.1246], ["O", "1a", 0.0079, 0.0077, 0.8671], ["O", "1a", 0.0097, 0.996, 0.3847], ["O", "1a", 0.0331, 0.4877, 0.8714], ["O", "1a", 0.1538, 0.1692, 0.5364], ["O", "1a", 0.162, 0.69, 0.5376], ["O", "1a", 0.1744, 0.639, 0.0432], ["O", "1a", 0.1821, 0.1725, 0.0472], ["O", "1a", 0.3098, 0.8512, 0.7149], ["O", "1a", 0.3263, 0.3446, 0.1983], ["O", "1a", 0.3323, 0.3335, 0.7121], ["O", "1a", 0.3588, 0.8193, 0.2023], ["O", "1a", 0.4894, 0.4902, 0.8688], ["O", "1a", 0.4972, 0.0308, 0.8739], ["O", "1a", 0.5146, 0.972, 0.3763], ["O", "1a", 0.525, 0.5074, 0.3769], ["O", "1a", 0.6378, 0.1837, 0.0458], ["O", "1a", 0.6623, 0.6758, 0.5326], ["O", "1a", 0.6735, 0.6579, 0.0507], ["O", "1a", 0.685, 0.1591, 0.5352], ["O", "1a", 0.8108, 0.8316, 0.2052], ["O", "1a", 0.8252, 0.3613, 0.2073], ["O", "1a", 0.8418, 0.3139, 0.7131], ["O", "1a", 0.8479, 0.8474, 0.7165], ["O", "1a", 0.981, 0.5175, 0.3805]], "relaxed_in": "r²SCAN+U (U = 1 eV on V)", "starting_structure": "a calculated one from the Materials Project", "slab": {"atoms": 168, "thickness_A": 11.9, "surface_cell": {"a": 5.95, "b": 25.36, "gamma": 90.0}}}, "ground_state": {"method": "r²SCAN+U", "program": "dft", "energy_above_hull_meV_per_atom": 15, "magnetic_order": "ferrimagnetic", "kind_of_order_is_decided_in_this_method": false}, "notes_on_the_results": {"notes": ["Those differ slightly, which adds to the error of any difference between the runs, and can by itself fail a check.", "The slab, or the cell that it's set against, may not have kept the crystal's state of spins and orbitals, since the slab has under a quarter of that cell's gap. So its figures are unreliable, and none is given as a value.", "The remaining notes are on the crystal's structure and ground state.", "The crystal's relaxation began in space group P3m1 with 42 atoms in the primitive cell, and didn't keep that symmetry.", "The crystal lies 15 meV per atom above another structure of this formula, one from the Materials Project in space group I4_1/a.", "The magnetic order is undecided, since the lowest states are too close to rank with confidence."], "on_the_method": {"known_error": "None applies, since it gives no value."}}, "run_times": {"this_property": ["The learned potential PET-OMat, first guess at the structure, which DFT may not use (42 atoms): 12 s on 4 vCPUs (AMD EPYC).", "The learned potential PET-OMat, screening and relaxations of candidate slabs, 8 runs: from 8 s (at most 96 atoms) to 20 min (at most 200 atoms, 14 faces) on 16 vCPUs, summing to 43 min.", "r²SCAN+U single point, with its SCF unconverged, 3 runs (210 atoms, 10 k-points, spin-polarised, cell with vacuum): 2.2 to 5.6 h each on 32 vCPUs (Intel Xeon), summing to 10 h.", "r²SCAN+U single point, out of memory, 2 runs (210 atoms, 10 k-points, spin-polarised, cell with vacuum): 33 to 48 s each on 32 vCPUs (Intel Xeon).", "r²SCAN+U single point (210 atoms, 10 k-points, spin-polarised, cell with vacuum): 4.4 h on 32 vCPUs (Intel Xeon).", "r²SCAN+U single point, 9 runs (spin-polarised): from 72 s (42 atoms, 120 k-points) to 13 min (168 atoms, 10 k-points, cell with vacuum) on 16 vCPUs, summing to 64 min.", "r²SCAN+U single point, 13 runs (spin-polarised): from 8.3 min (42 atoms, 660 k-points) to 3.4 h (252 atoms, 24 k-points, cell with vacuum) on 32 vCPUs, summing to 14 h.", "r²SCAN+U relaxation in a fixed cell, 7 runs (spin-polarised): from 4.2 min (42 atoms, 80 k-points, 6 steps) to 74 min (168 atoms, 4 k-points, cell with vacuum, 15 steps) on 16 vCPUs (Intel Xeon), summing to 3.8 h.", "r²SCAN+U relaxation in a fixed cell, 3 runs (spin-polarised, cell with vacuum): from 24 min (210 atoms, 8 k-points, 18 steps) to 29 min (168 atoms, 14 k-points, 10 steps) on 32 vCPUs (AMD EPYC), summing to 80 min.", "r²SCAN+U single point with band energies (210 atoms, 10 k-points, bands at 22 k-points, spin-polarised, cell with vacuum): 13 min on 32 vCPUs (AMD EPYC).", "r²SCAN+U single point with band energies, 2 runs (42 atoms, bands at 1 k-point, spin-polarised): 71 s (24 k-points) and 1.8 min (50 k-points) on 16 vCPUs (Intel Xeon).", "HSE06 single point with band energies (42 atoms, 24 k-points, bands at 1 k-point, spin-polarised): 9.1 min on 32 vCPUs (Intel Xeon).", "Together these used 1078 vCPU-hours.", "These runs were for 6 cuts of its faces together."]}}